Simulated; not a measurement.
{"compound": "C6H20N4Si", "formula": "C6H20N4Si", "g_per_mol": 176.3, "smiles": "CN(C)N[Si](C)(C)NN(C)C", "crystal": "The start is a measured structure (at 153 K, Gronde et al., 2009, doi:10.1039/b900293f; COD 7001651). As it's used here, it's in P-1 and is made of molecules, with 2 C6H20N4Si in a primitive cell.", "method": "Plane-wave PAW DFT in VASP 6.6.1, at 520 eV, without spin–orbit coupling. rev-vdW-DF2 relaxed the crystal, with its cell and in its starting symmetry unless a mode at Γ proved clearly unstable, and the free molecule. r²SCAN-D4, r²SCAN+rVV10 and, in all but the dearest crystals, PBE0-D4 are single points on those structures. The compound is taken to stay this crystal and to evaporate whole: melting, other crystal forms, the loss of a ligand and decomposition weren't calculated, so a value doesn't show that it can be sublimed. Each molecule is in a cube that keeps it over 9 Å from its images, with a dipole correction. The crystal's k-mesh is 2×2×2 for its energies, in a primitive cell of 8.3×8.3×8.7 Å. PBE0's exact exchange is cut off at 7 Å in both phases. No larger or smaller molecule was tried in the vapour. Every method shares rev-vdW-DF2's harmonic vibrations. The crystal has no thermal expansion or disorder, which overstates the entropy of sublimation and the pressure. The gas is ideal, with one conformer and any mirror image. Above its melting point the real pressure is the liquid's, which is lower. The vibrations come from finite differences, of 0.007 Å in the gas and 0.015 Å in the crystal, in a cell of 186 atoms at one k-point, with Phonopy and no dipole–dipole correction. Imaginary modes count as real, and none as under 8 cm⁻¹. By our own approximation, each group that can turn has a weak further spring, so that its entropy tends to a free rotor's and doesn't grow without limit.", "known_errors": ["In a check against measurements, rev-vdW-DF2 met our marks for enthalpies and temperatures, but missed our mark for changes between like compounds. They're mostly halides, carbonyls, cyclopentadienyls and β-diketonates, with no amide or alkoxide. Some vibrations, single points and gases' shapes were redone after its first scores.", "On 69 measured crystals the enthalpy's mean error was 13% in rev-vdW-DF2, 13% in r²SCAN-D4, 19% in r²SCAN+rVV10 and 11% in PBE0-D4, with biases of +8%, +3%, +17% and +3%. Part of that is the measurements', as two of one compound differ by 13% on average, in the 39 that have several. In rev-vdW-DF2 the change between 92 like pairs was off by 14 kJ/mol (81% of its mean size), with the right sign in 40 of the 53 changes of 10 kJ/mol or more.", "On 29, the kelvins at which a measured pressure is reached were off by 8%, 12%, 8% and 12%, in that order of methods, and the pressures by a mean 1.0, 1.6, 1.0 and 1.7 powers of ten. For the 16 metal-organics, hypothetical packings included, log10 of the calculated pressure over the measured one averaged +1.2, +1.9, +0.1 and +2.4, and 9 M(acac)3's entropies of sublimation were 12 to 20% too high, which r²SCAN+rVV10's high enthalpies offset.", "Hypothetical packings were off by 24% in 25 enthalpies and 15% in 6 temperatures, in rev-vdW-DF2. The worst temperature, ZrBr4's, was off by -44%.", "A second DFT program, our DFT code, repeated 44 early crystals' static energies on the same structures. It differed by a mean 1.5% in r²SCAN+rVV10, but was always lower in rev-vdW-DF2: by 4 to 7% for compounds with carbon, and by up to 18% for halides.", "In small crystals, 680 eV (six tested) or finer grids (five) moved the static energies by 0.6% at most. Another 3 Å on the least vacuum and the mesh's least repeat (eleven) moved them by up to 0.3%, or 2% in SbI3. A larger cell for the vibrations moved six crystals' entropies by up to 1.6%, and their lowest optical modes by up to 7%, but in 39 whose first cell had forces of over 0.04 eV/Å it moved the entropy by up to 6%, and in 17 of those a low mode by 10 to 58%. ", "For a random 30 early molecules of over 35 atoms, a longer search of the gas's shapes, from another seed, gained at most 0.6 kJ/mol (0.3% of the static energy). "], "spin": {"net_unpaired_electrons": "0", "about": "No other spin of the crystal's own molecule was calculated."}, "sublimation": [{"change": "C6H20N4Si, crystal → C6H20N4Si, gas", "static_energy_kJ_per_mol": {"rev-vdW-DF2": 93.7, "r²SCAN-D4": 86.8, "r²SCAN+rVV10": 96.9, "PBE0-D4": 81.9, "range": "15.0 kJ/mol, 17% of their mean size"}, "enthalpy_at_298_K_kJ_per_mol": {"rev-vdW-DF2": 87.2, "r²SCAN-D4": 80.3, "r²SCAN+rVV10": 90.4, "PBE0-D4": 75.4, "range": "15.0 kJ/mol, 18% of their mean size"}, "entropy_at_298_K_and_1_bar_J_per_mol_K": 242, "zero_point_change_kJ_per_mol": -7.0}], "vapour_pressure_over_the_crystal": {"°C": [-25, 25, 75], "log10_Pa": {"r²SCAN-D4": [0.8, 3.6, 5.6], "r²SCAN+rVV10": [-1.4, 1.8, 4.1], "PBE0-D4": [1.8, 4.5, 6.3]}, "K_at_which_it_is_133_Pa_(1_Torr)": {"rev-vdW-DF2": 293, "r²SCAN-D4": 270, "r²SCAN+rVV10": 304, "PBE0-D4": 254, "range": "50 K, 18% of their mean size"}}, "parts_of_the_first_static_energy_kJ_per_mol": {"parting_the_rigid_molecules_in_rev-vdW-DF2": 100.4, "their_relaxing_in_the_gas_in_rev-vdW-DF2": -6.7, "the_D4_term_of_r²SCAN-D4": 49.9, "the_D4_term_of_PBE0-D4": 82.8}, "in_rev-vdW-DF2": {"mean_bonds_Å": {"measured": {"Si–N": 1.704, "Si–C": 1.847}, "relaxed_crystal": {"Si–N": 1.736, "Si–C": 1.874}, "gas": {"Si–N": 1.735, "Si–C": 1.874}}, "crystal": {"density_g_per_cm3": 1.099, "short_contacts_between_molecules_Å": {"N···H": 2.23, "C···H": 2.8, "H···H": 2.31}, "lowest_optical_modes_at_Γ_cm-1": "29 45 60 63 68 70 75 82 84 88 90 93", "space_group": "P-1", "hall_symbol": "-P 1", "cell_Å_and_degrees": [8.311, 8.322, 8.652, 97.536, 115.629, 91.139], "fractional_sites": "Si 0.1953 0.5944 0.3715; N 0.0925 0.2656 0.3188; N 0.4183 0.7268 0.7104; N 0.2252 0.3888 0.3401; N 0.2391 0.6854 0.5795; C 0.0058 0.1854 0.1384; C 0.1717 0.1465 0.4344; C 0.4528 0.6473 0.8612; C 0.4520 0.9033 0.7602; C 0.3538 0.6928 0.3038; C 0.9543 0.6277 0.2387; H 0.3332 0.3458 0.3229; H 0.1414 0.6985 0.6231; H 0.1034 0.1252 0.0988; H 0.9441 0.2756 0.0528; H 0.9008 0.0922 0.1218; H 0.2762 0.0847 0.4069; H 0.0669 0.0531 0.4173; H 0.2335 0.2075 0.5698; H 0.3640 0.6857 0.9231; H 0.5931 0.6784 0.9583; H 0.4303 0.5148 0.8210; H 0.4314 0.9594 0.6458; H 0.5915 0.9348 0.8594; H 0.3612 0.9552 0.8145; H 0.3535 0.8262 0.3241; H 0.3164 0.6517 0.1654; H 0.4915 0.6615 0.3792; H 0.8688 0.5788 0.2927; H 0.9053 0.5675 0.1032; H 0.9376 0.7588 0.2376"}, "gas": {"C6H20N4Si": {"search": "The learned potential OrbMol-v2 relaxed 32 shaken starts, with any groups turned, and no other isomer tried. DFT relaxed the shape that it has in the crystal's start, and the potential's lowest. They ended within 0.3 kJ/mol.", "dipole_D": 0.7, "symmetry_within_0.3_Å": {"symmetry_number": 1, "is_chiral": true}, "lowest_modes_cm-1": "14 30 62 85 102 107 114 144 163 192 213 243", "structure_Å": "Si -0.642 -0.080 -0.755; N -0.678 1.584 1.424; N 1.643 -1.524 -0.352; N -1.069 0.337 0.877; N 1.038 -0.420 -1.000; C -1.798 2.518 1.461; C -0.099 1.403 2.749; C 2.580 -1.085 0.673; C 2.281 -2.400 -1.327; C -1.642 -1.624 -1.106; C -0.983 1.340 -1.933; H -1.826 -0.131 1.393; H 1.703 0.255 -1.400; H -2.626 2.146 2.109; H -2.189 2.662 0.445; H -1.459 3.489 1.854; H 0.243 2.373 3.139; H 0.757 0.719 2.683; H -0.836 0.974 3.468; H 3.418 -0.488 0.241; H 3.006 -1.960 1.188; H 2.048 -0.461 1.403; H 1.532 -2.733 -2.057; H 2.700 -3.279 -0.814; H 3.104 -1.886 -1.875; H -1.538 -1.914 -2.163; H -2.714 -1.481 -0.898; H -1.278 -2.462 -0.491; H -0.461 2.254 -1.607; H -2.061 1.567 -1.967; H -0.655 1.104 -2.957"}}}, "doubts": ["Some of these results are doubtful; see the notes after them."], "notes_on_the_results": {"doubts": ["Free C6H20N4Si has 1 mode under 15 cm⁻¹ in size. Unless it's only a group's turning, such a mode swings too far in the harmonic model, and each may overstate the pressure two to four times."]}, "run_times": ["r²SCAN single point on a molecule, to choose its spin, in VASP (31 atoms): 42 s on 16 vCPUs (AMD EPYC).", "rev-vdW-DF2 relaxation of a crystal and its cell in VASP (62 atoms): 316 s on 16 vCPUs (AMD EPYC).", "rev-vdW-DF2 force constants of a crystal by finite differences in VASP, 3 runs (186 atoms): 4,119 to 5,978 s each on 16 vCPUs (AMD EPYC, Intel Xeon).", "phonons and free energies from the force constants, in Phonopy (62 atoms): 3 s on 4 vCPUs (Intel Xeon).", "single points on a crystal, up to r²SCAN+rVV10, in VASP (62 atoms): 176 s on 16 vCPUs (AMD EPYC).", "single points on a crystal, up to PBE0, in VASP (62 atoms): 650 s on 16 vCPUs (AMD EPYC).", "rev-vdW-DF2 single point on a molecule in its crystal's shape, in VASP (31 atoms): 81 s on 16 vCPUs (AMD EPYC).", "a search of a molecule's shapes, with the learned potential OrbMol-v2 (31 atoms): 84 s on 8 vCPUs (AMD EPYC).", "rev-vdW-DF2 relaxation of a molecule in VASP, 2 runs (31 atoms): 605 to 937 s each on 16 vCPUs (AMD EPYC).", "rev-vdW-DF2 force constants of a molecule by finite differences in VASP, 4 runs (31 atoms): 1,580 to 1,674 s each on 16 vCPUs (AMD EPYC, Intel Xeon).", "single points on a molecule, up to r²SCAN+rVV10, in VASP (31 atoms): 227 s on 16 vCPUs (AMD EPYC).", "single points on a molecule, up to PBE0, in VASP (31 atoms): 169 s on 16 vCPUs (AMD EPYC)."]}